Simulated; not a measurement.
{"formula": "Cs2Cu3FeF12", "space_group": "P1", "property": "magnetic ground state among collinear orders", "method": {"name": "r²SCAN+U (U = 3 eV on Cu and 2.5 eV on Fe)", "program": "dft", "known_error": "On oxides and halides with a U in our tests, it told rightly whether a magnet has a net moment or is an antiferromagnet in 158 of 184, missed measured ordered moments by 0.3 μB on average, and gave an order to 10 of 11 that really have none. Its competing phases and elements may have used any of our builds. Put on one zero, their energies agreed within 0.13 meV per atom in nine of ten, but about one magnetic run in fifty ended in another state."}, "notes": ["The moments are spins alone, and a site's is that within a sphere whose radius is about 0.4 of its atom's shortest bond.", "A label such as Cu2 counts that element's sites, in the structure's order.", "The crystal's structure is within 0.1 Å of space group C2/m.", "In our tests on five chlorides and bromides, the gap in r²SCAN with a U was up to 1.5 eV too narrow. We have tested no fluoride, whose gap may be several eV too narrow.", "Where Cu is beyond divalent, the gap and the moments can be false: r²SCAN with a U gave both to LaCuO₃, whose films are paramagnetic metals (Wang et al., arXiv:2504.07369, 2025).", "With a U, an order of the d orbitals can distort a crystal far more than it really does."], "caution": "Some of these results are doubtful; see the notes after them.", "structure": {"cell": {"a": 7.076, "b": 7.306, "c": 7.323, "alpha": 91.73, "beta": 118.7, "gamma": 118.65}, "sites": [["Cs", "1a", 0, 0, 0], ["Cs", "1a", 0.4865, 0.2455, 0.7265], ["Cu", "1a", 0.2434, 0.6233, 0.3614], ["Cu", "1a", 0.7423, 0.6235, 0.3617], ["Cu", "1a", 0.7426, 0.1232, 0.3613], ["Fe", "1a", 0.2425, 0.6234, 0.861], ["F", "1a", 0.0045, 0.703, 0.6986], ["F", "1a", 0.0999, 0.5467, 0.0355], ["F", "1a", 0.3862, 0.7003, 0.6877], ["F", "1a", 0.4819, 0.5458, 0.0257], ["F", "1a", 0.4878, 0.5515, 0.4227], ["F", "1a", 0.4975, 0.9328, 0.058], ["F", "1a", 0.5016, 0.9562, 0.4312], ["F", "1a", 0.6037, 0.2952, 0.2891], ["F", "1a", 0.8822, 0.9514, 0.4337], ["F", "1a", 0.9829, 0.2899, 0.2908], ["F", "1a", 0.988, 0.3139, 0.6648], ["F", "1a", 0.9969, 0.6912, 0.3027]], "relaxed_in": "r²SCAN+U (U = 3 eV on Cu and 2.5 eV on Fe)", "starting_structure": "a calculated one from the Open Quantum Materials Database"}, "values": {"magnetic_order": "antiferromagnetic", "kind_of_order_is_decided_in_this_method": true, "net_moment_μB_per_formula_unit": 0.0, "site_moments_μB": {"Cu2": [0.82, -0.82], "Cu1": [0.85, -0.85], "Cu3": [1.18, -1.18], "Fe": [4.04, -4.04], "F4": [0.08, -0.08], "F1": [0.11, -0.11], "F2": [0.06, -0.06], "F3": [0.06, -0.06], "F5": [0.09, -0.09], "F10": [0.13, -0.13], "F7": [0.13, -0.13], "F8": [0.1, -0.1], "F9": [0.13, -0.13]}, "list_of_orders": [{"order": "the ground state's order (spins opposed in half of the Cu–Cu pairs at 3.54 Å, 1/4 at 3.66 Å, 3/4 of the Cu–Fe pairs at 3.67 Å and all at 3.69 Å)", "energy_meV_per_magnetic_atom": -37}, {"order": "Cu opposed to Fe (spins opposed in none of the Cu–Cu pairs at 3.54 Å, none at 3.66 Å, all of the Cu–Fe pairs at 3.67 Å and all at 3.69 Å)", "energy_meV_per_magnetic_atom": -36}, {"order": "spins opposed in none of the Cu–Cu pairs at 3.54 Å, half at 3.66 Å, half of the Cu–Fe pairs at 3.67 Å and all at 3.69 Å", "energy_meV_per_magnetic_atom": -29}, {"order": "parallel spins", "energy_meV_per_magnetic_atom": 0}]}, "ground_state": {"method": "r²SCAN+U", "program": "dft", "energy_above_hull_meV_per_atom": 0}, "notes_on_the_results": {"notes": ["By their coarse meshes of k-points, the list's energies can be several meV off.", "The crystal's relaxation began in space group R-3m with 18 atoms in the primitive cell, and didn't keep that symmetry.", "Spins are parallel out to 3.53 Å, and opposed in all of the Cu1–Cu2 pairs at 3.55 Å and in half of the Cu2–Cu3 pairs at 3.65 Å. The spins form (−1 1 2) layers 1.6 Å apart, two up and two down. The pairs that F bridges at over 140° are Cu–F–Fe at 3.69 Å (144°), all opposed.", "This is the lowest state found from 12 collinear starts. The list's distances and energies, per Cu or Fe atom, are from rougher runs with fewer k-points, on the structure relaxed from parallel spins. With the two compared states relaxed and with the full k-points, this state lies 41 meV per Cu or Fe atom below parallel spins. The list leaves out further states, from −24 up.", "The electrons with a U may settle in several states, and this is the lowest that a search found in this cell. The orbitals with a U have less symmetry than the starting structure, and the atoms were free to follow."]}}